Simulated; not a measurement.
{"formula": "ScGaF6", "space_group": "Fm-3m", "property": "relaxed structure and formation energy", "method": {"name": "r²SCAN", "program": "dft", "known_error": "On oxides and halides in our tests, it missed measured formation enthalpies by 0.07 eV per atom and volumes by 1% on average. Its competing phases and elements may have used one too. Put on one zero, their energies agreed within 0.13 meV per atom in nine of ten, but about one magnetic run in fifty ended in another state."}, "notes": ["A learned potential took the relaxation's first steps, and DFT finished it. No distortion of lower symmetry was looked for, except any that an order of spins or orbitals brings, so the crystal may be unstable against one.", "The hull is built from a list of measured and predicted phases of these elements, in the same method. Most of those were relaxed by a learned potential and then loosely by DFT, which in a few left the potential's cell as it was.", "In our tests the cohesive energies of 22 transition metals missed by 0.4 eV per atom on average, and a compound carries its elements' errors in proportion.", "The formation energy is relative to hcp Sc (ferromagnetic in r²SCAN, unlike the real metal; the moments lower that metal by about 40 meV per Sc atom), α-Ga and F₂ molecules.", "The gap of a halide in r²SCAN is typically 25 to 35% too narrow, by our tests."], "structure": {"cell": {"a": 7.789}, "sites": [["Sc", "4a", 0, 0, 0], ["Ga", "4b", 0.5, 0.5, 0.5], ["F", "24e", 0.2582, 0, 0]], "relaxed_in": "r²SCAN", "before_relaxation": {"source": "a calculated one from the Alexandria database", "space_group": "Fm-3m", "cell": {"a": 7.881}, "sites": [["Sc", "4a", 0, 0, 0], ["Ga", "4b", 0.5, 0.5, 0.5], ["F", "24e", 0.2574, 0, 0]]}}, "values": {"formation_energy_eV_per_atom": -3.579, "energy_above_hull_meV_per_atom": 6, "cohesive_energy_eV_per_atom": 5.1, "band_gap_eV": 7.5, "gap_is_direct": true, "least_direct_gap_eV": 7.5, "density_g_per_cm3": 3.21, "volume_Å3_per_atom": 14.77, "magnetic_order": "none", "dimensions_of_bonding": 3, "is_polar": false, "nearest_neighbours_Å": {"Ga–F": 1.88, "Sc–F": 2.01}, "neighbours": {"Sc": "6 F at 2.01 Å [ScF₆ octahedron]", "Ga": "6 F at 1.88 Å [GaF₆ octahedron]", "F": "1 Ga at 1.88 Å and 1 Sc at 2.01 Å (Ga–F–Sc 180°)"}, "shortest_distances_of_other_pairs_Å": {"Sc–Ga": 3.89}, "lowest_mixture_of_other_formulas": [{"formula": "GaF3", "space_group": "R-3c", "share_of_atoms": 0.5, "formation_energy_eV_per_atom": -2.903, "structure_is_from": "the Materials Project"}, {"formula": "ScF3", "space_group": "Pm-3m", "share_of_atoms": 0.5, "formation_energy_eV_per_atom": -4.256, "structure_is_from": "the Materials Project"}], "energy_above_that_mixture_meV_per_atom": 0}, "notes_on_the_results": {"notes": ["Through its 6 F, Sc shares corners with 6 Ga. Through its 6 F, Ga shares corners with 6 Sc.", "The crystal lies 6 meV per atom above another structure of this formula, one from our own calculations in space group R-3. That structure has a formation energy of −3.585 eV per atom and 13.7 Å³ per atom, and is listed with 8 atoms in its primitive cell. On its own mesh of k-points, that structure's gap is 7.5 eV in r²SCAN.", "The relaxed crystal is itself among the listed phases, one from Alexandria.", "No moments survive from a start with parallel spins.", "The band gap is direct, at Γ. The conduction bands are as low at L, to within 0.01 eV."]}, "run_times": {"relaxation_and_ground_state": ["The learned potential PET-MAD, first guess at the structure, which DFT may not use (8 atoms): 14 s on 4 vCPUs (AMD EPYC).", "r²SCAN single point, 2 runs (8 atoms): 6 s (7×7×7 k-mesh) and 7 s (4×4×4 k-mesh, spin-polarised) on 4 vCPUs (AMD EPYC).", "r²SCAN relaxation (8 atoms, 4×4×4 k-mesh, 5 steps): 8 s on 4 vCPUs (AMD EPYC).", "r²SCAN single point with band energies, 2 runs (8 atoms, 4×4×4 k-mesh): 6 s (bands at 12 k-points) and 7 s (bands at 33 k-points) on 4 vCPUs (AMD EPYC).", "Together these used 3.2 vCPU-minutes."]}}